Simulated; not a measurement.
{"formula": "Ag3Zn3Ga2", "space_group": "C2/m", "property": "orbital make-up of the electronic states", "method": {"name": "r²SCAN, with Löwdin's projections of the states", "program": "our DFT code", "known_error": "In our tests on 61 crystals, our DFT code and VASP agreed within 0.05 eV on a centre and 1 point on a share nine times in ten, but another choice of orbitals often changes a share by 10 to 60% of itself, and typically moves a centre by 0.1 eV, or by 0.3 for an early metal's d and 0.7 for a metal's p."}, "notes": ["Our DFT code projects the states on free atoms' orbitals, made orthogonal by Löwdin's method, and our own script averages over energy, so counts and shares are approximate.", "A shell's centre is the mean energy of the middle 80% of its filled states, over all its element's atoms, and its marks are the means around their 10% and 90% points. Its count includes its share of the bonds, so a formally empty shell has one too.", "In our tests against measurement (in arXiv:1505.05245 and arXiv:2007.11150), r²SCAN put the d states of Zn and Cd 1.6 to 3.2 eV too high.", "Energies are from the Fermi level, and states are counted down to −12 eV, or −17 for Zn 3d, Ga 4s and Ga 4p. A shell may have gaps between its marks, so its centre is a mean and needn't be a level. Weight in a distant band can pull a mark far out, and the centre too.", "Densities of states are of both spins, and are converged to about 5%, except beside narrow peaks and in dips. Those at the Fermi level are averaged over about 0.1 eV, so beside a steep edge they take in its tail."], "caution": "Some of these results are doubtful; see the notes after them.", "structure": {"cell": {"a": 12.055, "b": 4.656, "c": 5.05, "beta": 113.09}, "sites": [["Ag", "2a", 0, 0, 0], ["Ag", "4i", 0.1296, 0, 0.5935], ["Zn", "2d", 0, 0.5, 0.5], ["Zn", "4i", 0.3786, 0, 0.8312], ["Ga", "4i", 0.2489, 0, 0.1858]], "relaxed_in": "r²SCAN", "starting_structure": "a calculated one from the Alexandria database"}, "values": {"filled_shells": {"Ag 4d": {"electrons_per_atom": 9.8, "centre_eV": -5.42, "lower_mark_eV": -6.7, "upper_mark_eV": -4.2}, "Zn 3d": {"electrons_per_atom": 10.0, "centre_eV": -7.86, "lower_mark_eV": -8.2, "upper_mark_eV": -7.2}, "Ga 4s": {"electrons_per_atom": 1.5, "centre_eV": -6.29, "lower_mark_eV": -9.8, "upper_mark_eV": -1.3}, "Ga 4p": {"electrons_per_atom": 2.7, "centre_eV": -3.87, "lower_mark_eV": -8.1, "upper_mark_eV": -0.8}}, "states_at_the_fermi_level_per_eV_per_atom": 0.21, "mean_states_per_eV_per_atom_in_ranges_from_the_fermi_level": {"−1.5 to 0 eV": 0.27, "−0.3 to 0 eV": 0.23, "0 to 0.3 eV": 0.21, "0 to 1.5 eV": 0.27}, "shares_at_the_fermi_level_percent": {"Ga 4p": 33, "Ga 4s": 9, "Ag 4d": 7, "Zn 3d": 1, "the rest": 50}, "states_at_the_fermi_level_per_eV_per_atom_of_its_element": {"Ag 4d": 0.038, "Zn 3d": 0.005, "Ga 4s": 0.076, "Ga 4p": 0.28}}, "ground_state": {"method": "r²SCAN", "program": "our DFT code", "energy_above_hull_meV_per_atom": 87, "magnetic_order": "none"}, "notes_on_the_results": {"notes": ["Within 1.5 eV of the Fermi level the density of states, per eV and atom and averaged over about 0.1 eV, is highest (0.32) at the lower end of that range. Within 1.5 eV of the Fermi level it is lowest (0.20) at +0.05 eV.", "The rest of the states lies in shells that aren't named, such as most elements' outer s, or in no orbital, as between the atoms. At the Fermi level it is so large that the named shells are a poor description. Most metals' empty p shells aren't projected on, so their neighbours' counts and shares take in part of that weight."]}, "run_times": {"this_property": ["Our DFT code, r²SCAN single point with density of states (8 atoms, 8×8×8 k-mesh, 3,150-point k-mesh for the density of states): 58 s on 16 vCPUs (Intel Xeon)."]}}